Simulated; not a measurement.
{"formula": "BaMg2P2", "space_group": "I4/mmm", "property": "surface energy and band edges", "of": {"face": "(0 0 1)", "termination": "half a plane of Ba, with P at 1.89 Å beneath it as cut"}, "method": {"name": "r²SCAN on a slab, with HSE06 for the band edges that are marked so", "program": "dft", "known_error": "In our tests on ten faces, ionisation energies were on average 0.4 eV off in HSE06 and 0.8 in r²SCAN, and up to 1.1 and 1.7 too low (MgO), and seven faces' affinities 0.3 and 0.4 eV off on average, and up to 0.9 and 1.2; the surface energy is untested."}, "notes": ["The cut leaves half of one plane on each side, and a face that ends in a whole plane can have very different values.", "The cut breaks 22.3 Ba–P (3.54 Å) bonds per nm², for the two new faces together.", "The slab is bare and stoichiometric. A learned potential (PET-OMat) chose its cut and starting positions, from which r²SCAN relaxed it, with its middle held. A reconstruction may have been missed."], "values": {"surface_energy_J_per_m2": 0.62, "ionisation_energy_eV": 1.88, "electron_affinity_eV": 0.82, "ionisation_energy_hse06_eV": 2.09, "electron_affinity_hse06_eV": 0.78, "tensile_surface_stress_averaged_over_directions_N_per_m": -0.6, "outer_atoms_move_out_from_slab_middle_A": {"Ba": -0.62}}, "structure": {"cell": {"a": 4.238, "c": 13.441}, "sites": [["Ba", "2a", 0, 0, 0], ["Mg", "4d", 0, 0.5, 0.25], ["P", "4e", 0, 0, 0.3596]], "relaxed_in": "r²SCAN", "starting_structure": "a calculated one from the Alexandria database", "slab": {"atoms": 30, "thickness_A": 20.2, "surface_cell": {"a": 5.99, "b": 5.99, "gamma": 90.0}}}, "ground_state": {"method": "r²SCAN", "program": "dft", "energy_above_hull_meV_per_atom": 31, "magnetic_order": "none"}, "notes_on_the_results": {"notes": ["The remaining notes are on the crystal's structure and ground state.", "The crystal lies 31 meV per atom above another structure of this formula, one from the Materials Project in space group P-3m1.", "At its size, the gap in r²SCAN is typically 20 to 40% too narrow, by our tests, and can be under half the real one."]}, "run_times": {"this_property": ["The learned potential PET-OMat, first guess at the structure, which DFT may not use (5 atoms): 16 s on 4 vCPUs (AMD EPYC).", "The learned potential PET-OMat, screening and relaxations of candidate slabs, 3 runs (at most 128 atoms): from 22 s (1 face) to 2.4 min (12 faces) on 16 vCPUs, summing to 3.5 min.", "r²SCAN relaxation in a fixed cell, 7 runs (cell with vacuum): from 6 s (30 atoms, 9 k-points, 4 steps) to 22 s (60 atoms, 6 k-points, 5 steps) on 16 vCPUs, summing to 97 s.", "r²SCAN relaxation in a fixed cell (20 atoms, 9 k-points, cell with vacuum, 5 steps): 12 s on 4 vCPUs (AMD EPYC).", "r²SCAN single point, 11 runs: from 5 s (5 atoms, 120 k-points) to 26 s (30 atoms, 16 k-points, cell with vacuum) on 4 vCPUs (AMD EPYC), summing to 2.1 min.", "r²SCAN single point, 4 runs (cell with vacuum): from 8 s (30 atoms, 15 k-points) to 16 s (60 atoms, 9 k-points) on 16 vCPUs (AMD EPYC), summing to 43 s.", "r²SCAN single point with band energies, 4 runs (cell with vacuum): from 18 s (30 atoms, 16 k-points, bands at 28 k-points) to 43 s (35 atoms, 15 k-points, bands at 24 k-points) on 16 vCPUs, summing to 2.0 min.", "r²SCAN single point with band energies, 2 runs (5 atoms, bands at 1 k-point): 3 s (75 k-points) and 4 s (147 k-points) on 4 vCPUs (AMD EPYC).", "HSE06 single point with band energies (5 atoms, 147 k-points, bands at 4 k-points): 12 s on 16 vCPUs (AMD EPYC).", "HSE06 single point, 3 runs (9 k-points, cell with vacuum): from 20 s (25 atoms) to 78 s (20 atoms) on 16 vCPUs, summing to 2.2 min.", "Together these used 2.9 vCPU-hours.", "These runs were for 4 cuts of its faces together."]}}